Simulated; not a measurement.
{"formula": "BiCuW2O8", "space_group": "P-1", "property": "refractive index and optical absorption", "method": {"name": "r²SCAN with spin–orbit coupling, by independent particles, with the shift that would give HSE06's gap without the coupling, and without excitons, local fields or phonons", "program": "dft", "known_error": "In our tests it missed 15 measured gaps of compounds of Tl, Pb or Bi by 0.4 eV on average, mostly too low, and eight refractive indices were 4% too high."}, "notes": ["Each transition is smeared by 0.1 eV, which limits how well an onset is placed.", "The onsets share the error of HSE06's gap. In our tests on 25 oxides of early transition metals to which it gave 2 to 4 eV, HSE06 missed the measured gap, mostly an edge of absorption, by 0.4 eV on average, and was usually too wide.", "The remaining notes are on the crystal's structure and ground state.", "A measured crystal that otherwise matches it is reported with a distortion to a lower symmetry, which the calculated one lacks.", "r²SCAN binds monovalent Cu in oxides too weakly against divalent Cu and the metal, by about 0.1 eV for each Cu atom in our test against measurement. So it makes Cu₂O unstable against CuO and Cu, though the real one is stable.", "r²SCAN puts Cu's and Ag's filled d levels too high, so such a compound's gap is typically 0.8 to 1.5 eV too narrow, and can close.", "With spin–orbit coupling a gap in r²SCAN is usually too narrow, so it needn't be nearer the real one than the gap without."], "caution": "Some of these results are doubtful; see the notes after them.", "structure": {"cell": {"a": 5.01, "b": 6.052, "c": 6.161, "alpha": 109.45, "beta": 92.08, "gamma": 112.49}, "sites": [["Bi", "1a", 0, 0, 0], ["Cu", "1f", 0.5, 0, 0.5], ["W", "2i", 0.2443, 0.4767, 0.6667], ["O", "2i", 0.003, 0.254, 0.7759], ["O", "2i", 0.032, 0.6899, 0.6623], ["O", "2i", 0.4608, 0.2968, 0.5227], ["O", "2i", 0.4965, 0.7255, 0.9244]], "relaxed_in": "r²SCAN", "starting_structure": "a measured one from the Crystallography Open Database"}, "values": {"refractive_index_at_long_wavelengths": 2.42, "electronic_permittivity": 5.88, "refractive_index_at_589_nm": 2.75, "refractive_index_at_589_nm_by_polarisation": {"at 15° from c": 2.39, "at 11° from a": 2.79, "nearly perpendicular to the ac plane": 3.02}, "birefringence_at_long_wavelengths": 0.371, "birefringence_at_589_nm": 0.638, "abbe_number": null, "onset_of_direct_absorption_at_1_per_μm_eV": 2.04, "onset_above_band_gap_eV": 0.1, "onset_of_direct_absorption_at_10_per_μm_eV": 2.47, "direct_absorption_at_589_nm_per_μm": 1.7, "efficiency_of_an_ideal_solar_cell_0.5_μm_thick_by_direct_absorption_percent": 21.0}, "ground_state": {"method": "r²SCAN", "program": "dft", "energy_above_hull_meV_per_atom": 28, "magnetic_order": "none"}, "notes_on_the_results": {"notes": ["Every transition is moved up by 1.01 eV, which without the coupling would make the least direct gap 2.44 eV, as in HSE06. The coupling narrows r²SCAN's least direct gap by 0.50 eV, to 0.94 eV, which the shift makes 1.94 eV. The band gap is taken as 1.94 eV too, since the change in r²SCAN's would leave the one in HSE06 at 1.95 eV, above that direct gap.", "The absorption at 589 nm is rough: near that height above the edge, a sum on this k-mesh without the coupling is up to 140% off the converged absorption. The absorption that is given below without the coupling is the converged one.", "Some polarisation reaches 1 per μm at 1.98 eV, and at 2.24 eV all of them do, a spread of 0.26 eV. The first polarisation lies at 47° from a and the last at 14° from c, 83° apart.", "Up to 9 eV, the mean ε₂, smoothed, has peaks of 3.3 at 3.9 eV and 6.3 at 6.7 eV.", "Light of 589 nm lies above the direct gap, so the index there is the real part of a complex one, which we haven't tested and which can change fast with the wavelength. The mean index doesn't rise from 656 nm to 486, where it is 2.64 and 2.64, so it has no Abbe number.", "Sunlight (AM1.5G) offers 15.9 mA/cm² above the band gap of 1.94 eV, of which a film 500 nm thick on a mirror, with no reflection at its front, absorbs 13.9. With only the radiative loss of a perfect absorber with that gap, a film's efficiency would be 21.0%. That is as uncertain as the absorption near the edge.", "Without the coupling, by the same functional and shift, absorption would reach 1 per μm at 2.53 eV, which is 0.16 eV above its band gap of 2.37 eV; the spread between polarisations would be 0.15 eV; the index at 589 nm would be 2.56; a film's efficiency would be 11.6%.", "The shift exceeds the unshifted direct gap with the coupling, so the strength of the absorption near the edge is uncertain.", "HSE06's own gap with the coupling is 1.81 eV, where this spectrum takes 1.94.", "The remaining notes are on the crystal's structure and ground state.", "The crystal's relaxation began in space group P1 with 12 atoms in the primitive cell, and ended within 0.03 Å of the higher symmetry of space group P-1."]}, "run_times": {"this_property": ["r²SCAN single point (12 atoms, 64 k-points): 11 s on 4 vCPUs (AMD EPYC).", "r²SCAN single point (12 atoms, 240 k-points): 10 s on 16 vCPUs (AMD EPYC).", "HSE06 single point with band energies (12 atoms, 120 k-points, bands at 5 k-points): 48 s on 16 vCPUs (AMD EPYC).", "r²SCAN+SOC single point with band energies (12 atoms, 64 k-points, with a search for the band edges over many further k-points): 25 s on 16 vCPUs (AMD EPYC).", "r²SCAN+SOC single point with independent-particle optics (12 atoms, 210 k-points, 1,680-point k-mesh for the optics, 92 empty bands): 16 min on 32 vCPUs (AMD EPYC).", "r²SCAN single point with independent-particle optics (12 atoms, 210 k-points, 1,680-point k-mesh for the optics, 46 empty bands): 4.1 min on 16 vCPUs (AMD EPYC).", "r²SCAN single point with independent-particle optics (12 atoms, 120 k-points, 46 empty bands): 16 min on 4 vCPUs (AMD EPYC).", "Together these used 11 vCPU-hours."]}}